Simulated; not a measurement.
{"material": "amorphous B₀.₇Al₀.₃O₁.₅ on monolayer WS₂", "family": "amorphous insulators on monolayer channels", "design": {"channel": "WS2", "host": "B", "guest": "Al", "share": 0.3, "nitrogen": 0}, "what": "one periodic stack of amorphous B₀.₇Al₀.₃O₁.₅ and monolayer WS₂, with two interfaces", "formula": "Al17W12B39H8O88S24", "method": "A stack is periodic, with one perfect trigonal prismatic sheet of 12 formula units between the two faces of a film of the insulator. The film was melted and quenched alone by the learned potential PET-MAD, with every mass set to 25 u, and four hydrogens on each face, which extra anions balance (two H₂O in an oxide). Restraints kept it within 21 Å, the anions apart, and each hydrogen on an anion near its face. That potential, with D3's dispersion, laid the sheet on the film and set the stack's height. Then r²SCAN+rVV10 relaxed its atoms for up to about eight steps at Γ, and r²SCAN at one other k-point lined up the sheet and the film's middle by the potentials at their atoms. The insulator's edges are medians over 6 cells of the glass alone, which PET-MAD quenched and r²SCAN relaxed. They are from PBE0 with 1/ε∞ of exact exchange, in one snapshot of PET-MAD's zero-point and 300 K vibrations. The sheet is cut from the 2H crystal, as r²SCAN+rVV10 relaxes that. Its edges are the free sheet's in HSE06, each moved as spin–orbit coupling moves r²SCAN's. The code is our DFT code, but for the crystal, the spin–orbit shifts and the glass's ε∞, which are VASP's.", "check_against_measurements": {"summary": "This method failed its check, against 20 barriers for holes by photoemission on MoS₂ and WS₂ of one or more layers. A change of insulator was 1.31 eV off (root mean square), where 0.5 was allowed and predicting no change gives 1.28. The values were 1.0 eV off, and the worst, one each of TiO₂ and ZnO, 2.5 eV. Three changes of channel on silica were 0.95 eV off, against 0.57. Six conduction edges by internal photoemission were from 0.4 eV too low to 1.4 eV too high. These figures are from before hydrogen was tethered to the anions in the melt. The channel's gap, which the barrier for electrons subtracts, is unchecked, as are the density, the permittivity and the bonds.", "properties": {}}, "caveats": ["The barriers rest on the dipoles of the film's faces, which the potential and the assumed amount of hydrogen set, and the standard errors leave that out. The potential feels no long-range field, and nothing keeps a film unpolarised. So a stack's barriers are for the film's middle, between faces whose own can differ by 2 eV. An insulator that is grown on a sheet may meet it quite differently, and its screening of the sheet's gap isn't included.", "A stack has a gap if r²SCAN gives it over 0.3 eV at its one k-point. The others are averaged in, and the mean is unsound if they are the majority.", "By our own rule, a cell is partly crystallised if its cations' strongest Bragg peak is over half a perfect crystal's. Glassy ones have 0.15 to 0.4 of it, and some lie between.", "The hybrid's gaps of these glasses can miss those of real films by about 2 eV either way. Silica's is 9.9 eV against a measured 8.9 (Afanas'ev and Stesmans, 2000).", "The quick quench leaves defects in some films, such as molecules of water, or silicon with under four anions."], "this_stack": {"electron_barrier_ev": 3.191, "hole_barrier_ev": 3.959, "r2scan_gap_at_one_k_point_ev": 2.492}, "mean_of_all_stacks": {"electron_barrier_ev": 2.328, "hole_barrier_ev": 4.826, "percent_with_a_gap": 100.0}, "partly_crystallised": false, "strongest_bragg_peak_of_the_cations": 0.212, "closest_pair_across_without_hydrogen": {"atoms": "S–B", "angstrom": 3.04}, "hydrogens_on_no_anion": 0, "oxygens_with_two_or_more_hydrogens": 1, "quench_ps": 14.7, "structure_from_learned_potential": {"lattice_angstrom": [[10.97, 0.0, 0.0], [-5.485, 9.5, 0.0], [0.0, 0.0, 28.335]], "sites_fractional": [["W", 0.1669, 0.666, 0.0454], ["S", 0.8334, 0.332, 0.9901], ["S", 0.8352, 0.3321, 0.0993], ["W", 0.3341, 0.9992, 0.0462], ["S", 1.0, 0.6661, 0.9905], ["S", 0.9999, 0.6644, 0.1009], ["W", 0.1671, 0.166, 0.0464], ["S", 0.8351, 0.8318, 0.9918], ["S", 0.8338, 0.8329, 0.101], ["W", 0.3333, 0.4984, 0.0462], ["S", 0.0009, 0.1645, 0.9904], ["S", 0.9995, 0.1661, 0.1006], ["W", 0.5002, 0.8321, 0.0458], ["S", 0.1682, 0.4994, 0.9902], ["S", 0.1661, 0.4995, 0.1001], ["W", 0.5003, 0.3323, 0.0462], ["S", 0.1675, 0.9997, 0.9918], ["S", 0.1674, 0.9994, 0.1015], ["W", 0.6665, 0.6647, 0.0462], ["S", 0.3335, 0.3318, 0.9911], ["S", 0.3332, 0.3327, 0.1014], ["W", 0.8336, 0.9993, 0.0457], ["S", 0.4998, 0.6647, 0.9913], ["S", 0.4999, 0.6657, 0.1012], ["W", 0.6665, 0.1651, 0.0453], ["S", 0.3344, 0.8337, 0.9906], ["S", 0.3336, 0.8321, 0.1009], ["W", 0.8335, 0.4993, 0.0455], ["S", 0.4997, 0.1655, 0.9908], ["S", 0.5013, 0.166, 0.1011], ["W", 0.0013, 0.8317, 0.0464], ["S", 0.6662, 0.4988, 0.9908], ["S", 0.6677, 0.4992, 0.1012], ["W", 0.0013, 0.332, 0.045], ["S", 0.6665, 0.9984, 0.9906], ["S", 0.6671, 0.9996, 0.1007], ["O", 0.1291, 0.8566, 0.894], ["O", 0.2694, 0.6886, 0.4069], ["O", 0.8766, 0.8733, 0.6743], ["B", 0.4393, 0.0281, 0.7477], ["O", 0.3452, 0.6646, 0.734], ["O", 0.1897, 0.2367, 0.3222], ["O", 0.4586, 0.1303, 0.3302], ["O", 0.1279, 0.3993, 0.3535], ["O", 0.1804, 0.5475, 0.8159], ["O", 0.8296, 0.6459, 0.8868], ["B", 0.859, 0.456, 0.5776], ["O", 0.7614, 0.0962, 0.4879], ["B", 0.8496, 0.9427, 0.2858], ["B", 0.9754, 0.3463, 0.5466], ["O", 0.0617, 0.8201, 0.3255], ["B", 0.4522, 0.418, 0.2501], ["Al", 0.0111, 0.7377, 0.7595], ["O", 0.5343, 0.9904, 0.7379], ["B", 0.2064, 0.4378, 0.8156], ["O", 0.9216, 0.3778, 0.5862], ["O", 0.624, 0.0004, 0.3159], ["O", 0.4405, 0.2683, 0.6414], ["O", 0.5722, 0.1626, 0.2355], ["B", 0.2133, 0.9993, 0.887], ["O", 0.102, 0.8356, 0.5438], ["O", 0.3539, 0.0557, 0.8845], ["O", 0.184, 0.596, 0.6699], ["O", 0.1345, 0.3244, 0.8414], ["O", 0.062, 0.2868, 0.5545], ["O", 0.6499, 0.9263, 0.6827], ["Al", 0.3147, 0.1895, 0.3148], ["B", 0.1698, 0.9379, 0.5791], ["B", 0.1037, 0.3677, 0.4008], ["B", 0.9952, 0.7044, 0.5399], ["O", 0.7582, 0.4233, 0.3548], ["O", 0.8141, 0.5424, 0.4272], ["B", 0.1216, 0.6145, 0.7951], ["O", 0.6088, 0.8468, 0.4935], ["O", 0.7873, 0.8452, 0.7653], ["O", 0.1199, 0.9108, 0.6235], ["Al", 0.9896, 0.7506, 0.8605], ["O", 0.8636, 0.0744, 0.2941], ["O", 0.5945, 0.5122, 0.2357], ["O", 0.4529, 0.345, 0.2875], ["Al", 0.864, 0.2525, 0.4575], ["O", 0.9443, 0.9451, 0.3836], ["B", 0.2112, 0.3832, 0.2312], ["B", 0.3646, 0.039, 0.3632], ["B", 0.4825, 0.7915, 0.4722], ["B", 0.7093, 0.5784, 0.8613], ["Al", 0.4611, 0.0752, 0.8381], ["Al", 0.302, 0.2911, 0.6665], ["O", 0.7185, 0.8272, 0.2814], ["O", 0.3928, 0.364, 0.7267], ["O", 0.6077, 0.1133, 0.6633], ["Al", 0.2459, 0.0667, 0.7425], ["O", 0.8225, 0.092, 0.8792], ["O", 0.2407, 0.2808, 0.6033], ["O", 0.2855, 0.0665, 0.265], ["O", 0.2068, 0.4568, 0.4324], ["O", 0.0409, 0.6617, 0.816], ["B", 0.6019, 0.3692, 0.8159], ["O", 0.2494, 0.1961, 0.7864], ["O", 0.7962, 0.2384, 0.3197], ["B", 0.3188, 0.327, 0.7674], ["O", 0.9425, 0.6002, 0.5715], ["O", 0.3572, 0.9213, 0.379], ["O", 0.599, 0.0485, 0.8504], ["B", 0.3559, 0.8298, 0.4121], ["Al", 0.1126, 0.1565, 0.8357], ["O", 0.985, 0.2598, 0.4169], ["B", 0.8691, 0.9186, 0.4233], ["Al", 0.7044, 0.5423, 0.2922], ["O", 0.5294, 0.2348, 0.8078], ["B", 0.6354, 0.4083, 0.5425], ["O", 0.6941, 0.3864, 0.7008], ["O", 0.2016, 0.4784, 0.6022], ["O", 0.3459, 0.9838, 0.7854], ["O", 0.7551, 0.3688, 0.1984], ["B", 0.8105, 0.5562, 0.4744], ["Al", 0.4106, 0.55, 0.7249], ["O", 0.8115, 0.2644, 0.8336], ["O", 0.0888, 0.8342, 0.4299], ["Al", 0.0844, 0.9152, 0.3765], ["Al", 0.4404, 0.0471, 0.2732], ["B", 0.7557, 0.3346, 0.3203], ["Al", 0.3699, 0.2304, 0.5819], ["B", 0.7136, 0.9675, 0.4714], ["B", 0.6762, 0.2952, 0.2358], ["O", 0.4527, 0.8831, 0.4474], ["O", 0.8371, 0.6196, 0.739], ["O", 0.4151, 0.1164, 0.718], ["O", 0.4114, 0.8774, 0.2763], ["Al", 0.7293, 0.8396, 0.7038], ["Al", 0.0534, 0.9473, 0.6722], ["B", 0.2247, 0.6396, 0.7152], ["O", 0.1315, 0.3482, 0.191], ["O", 0.8934, 0.8511, 0.462], ["O", 0.759, 0.303, 0.4253], ["B", 0.9625, 0.8011, 0.2937], ["O", 0.3143, 0.4463, 0.7846], ["O", 0.4963, 0.3487, 0.5452], ["O", 0.7152, 0.3953, 0.5779], ["B", 0.7607, 0.0999, 0.31], ["O", 0.3892, 0.6501, 0.4707], ["Al", 0.5529, 0.2315, 0.6763], ["B", 0.7275, 0.4768, 0.7349], ["O", 0.1596, 0.3948, 0.2728], ["B", 0.7403, 0.1317, 0.8543], ["O", 0.2573, 0.0696, 0.369], ["B", 0.1681, 0.346, 0.5853], ["O", 0.3491, 0.4148, 0.2235], ["O", 0.7014, 0.481, 0.502], ["O", 0.9373, 0.6778, 0.4924], ["O", 0.6644, 0.6509, 0.8335], ["O", 0.1089, 0.8928, 0.727], ["Al", 0.6978, 0.655, 0.7732], ["O", 0.9724, 0.052, 0.7994], ["O", 0.7167, 0.3776, 0.2785], ["O", 0.5945, 0.6537, 0.7237], ["O", 0.1498, 0.0792, 0.8803], ["O", 0.1236, 0.6452, 0.7462], ["O", 0.5005, 0.7461, 0.3174], ["O", 0.6686, 0.8216, 0.9028], ["B", 0.9847, 0.8031, 0.459], ["B", 0.7755, 0.4164, 0.4041], ["O", 0.6194, 0.6131, 0.3254], ["O", 0.2808, 0.0597, 0.5646], ["O", 0.9454, 0.3743, 0.5038], ["B", 0.1593, 0.3403, 0.3173], ["O", 0.7643, 0.9483, 0.4284], ["O", 0.3034, 0.4633, 0.6732], ["O", 0.868, 0.6743, 0.2762], ["O", 0.6381, 0.4333, 0.8588], ["O", 0.1777, 0.1274, 0.6927], ["B", 0.2868, 0.5966, 0.4361], ["B", 0.908, 0.916, 0.7917], ["O", 0.6416, 0.4612, 0.7751], ["B", 0.614, 0.7265, 0.3103], ["B", 0.5103, 0.8698, 0.3022], ["O", 0.9647, 0.9279, 0.2796], ["B", 0.6007, 0.013, 0.6926], ["B", 0.2307, 0.5162, 0.6473], ["O", 0.9608, 0.8274, 0.8071], ["H", 0.7269, 0.3141, 0.1698], ["H", 0.6122, 0.583, 0.2124], ["H", 0.0385, 0.3313, 0.198], ["H", 0.1897, 0.9919, 0.2603], ["H", 0.6483, 0.772, 0.8728], ["H", 0.7305, 0.7953, 0.9183], ["H", 0.7658, 0.9948, 0.8906], ["H", 0.9096, 0.3047, 0.8414]]}, "structure_after_r2scan": {"lattice_angstrom": [[10.97, 0.0, 0.0], [-5.485, 9.5, 0.0], [0.0, 0.0, 28.335]], "sites_fractional": [["W", 0.1934, 0.6811, 0.0412], ["S", 0.86, 0.3477, 0.9858], ["S", 0.8616, 0.3483, 0.0964], ["W", 0.3604, 0.0143, 0.0417], ["S", 0.0265, 0.6812, 0.986], ["S", 0.027, 0.6807, 0.0969], ["W", 0.1932, 0.1812, 0.0419], ["S", 0.8605, 0.8474, 0.9868], ["S", 0.86, 0.8477, 0.0969], ["W", 0.3599, 0.5141, 0.0416], ["S", 0.0271, 0.1808, 0.9861], ["S", 0.0261, 0.181, 0.097], ["W", 0.5266, 0.8475, 0.0415], ["S", 0.1938, 0.5143, 0.9859], ["S", 0.1932, 0.5148, 0.0966], ["W", 0.5264, 0.3476, 0.0418], ["S", 0.1942, 0.0153, 0.987], ["S", 0.1936, 0.0142, 0.0973], ["W", 0.6926, 0.6803, 0.0417], ["S", 0.3598, 0.3472, 0.9862], ["S", 0.3598, 0.3479, 0.0973], ["W", 0.86, 0.0149, 0.0416], ["S", 0.5262, 0.6803, 0.9861], ["S", 0.5263, 0.6808, 0.0971], ["W", 0.6936, 0.1811, 0.0415], ["S", 0.3604, 0.8483, 0.9859], ["S", 0.3598, 0.8469, 0.0969], ["W", 0.8601, 0.5146, 0.0414], ["S", 0.5267, 0.1812, 0.9862], ["S", 0.5269, 0.1811, 0.097], ["W", 0.0274, 0.8476, 0.0418], ["S", 0.6925, 0.5136, 0.9863], ["S", 0.6934, 0.5144, 0.0971], ["W", 0.0272, 0.3476, 0.0412], ["S", 0.693, 0.0147, 0.9862], ["S", 0.6932, 0.0144, 0.097], ["O", 0.1279, 0.8894, 0.8839], ["O", 0.2638, 0.6582, 0.4148], ["O", 0.8646, 0.8873, 0.6747], ["B", 0.4347, 0.0426, 0.7481], ["O", 0.3298, 0.6757, 0.7277], ["O", 0.1915, 0.2102, 0.3259], ["O", 0.4581, 0.0997, 0.3372], ["O", 0.1418, 0.3754, 0.3626], ["O", 0.1762, 0.5685, 0.8099], ["O", 0.8261, 0.6607, 0.8821], ["B", 0.8336, 0.4441, 0.5802], ["O", 0.752, 0.0809, 0.4906], ["B", 0.8552, 0.9215, 0.2926], ["B", 0.9482, 0.3349, 0.5463], ["O", 0.0591, 0.7942, 0.3327], ["B", 0.4564, 0.3963, 0.2615], ["Al", 0.996, 0.7486, 0.7552], ["O", 0.5332, 0.0095, 0.7368], ["B", 0.1929, 0.4518, 0.8098], ["O", 0.894, 0.363, 0.5864], ["O", 0.6332, 0.9818, 0.3245], ["O", 0.4199, 0.2696, 0.6387], ["O", 0.5692, 0.1296, 0.2414], ["B", 0.1993, 0.0345, 0.88], ["O", 0.0746, 0.8234, 0.5457], ["O", 0.3422, 0.1027, 0.8775], ["O", 0.1656, 0.6031, 0.6643], ["O", 0.1065, 0.3392, 0.834], ["O", 0.0373, 0.2781, 0.5534], ["O", 0.6337, 0.9358, 0.679], ["Al", 0.319, 0.1656, 0.3218], ["B", 0.1441, 0.9315, 0.5794], ["B", 0.1051, 0.3445, 0.4091], ["B", 0.973, 0.689, 0.5431], ["O", 0.7573, 0.4077, 0.353], ["O", 0.8122, 0.521, 0.4276], ["B", 0.1134, 0.6318, 0.7898], ["O", 0.6151, 0.8291, 0.4973], ["O", 0.7684, 0.8599, 0.7633], ["O", 0.0994, 0.9079, 0.6243], ["Al", 0.984, 0.7705, 0.8552], ["O", 0.8702, 0.0545, 0.299], ["O", 0.5969, 0.4947, 0.2475], ["O", 0.4628, 0.3259, 0.2991], ["Al", 0.8504, 0.2348, 0.4584], ["O", 0.9441, 0.9288, 0.3871], ["B", 0.2173, 0.3708, 0.2395], ["B", 0.3613, 0.0099, 0.3698], ["B", 0.4887, 0.7686, 0.4757], ["B", 0.7015, 0.5941, 0.8592], ["Al", 0.4612, 0.0993, 0.8387], ["Al", 0.2871, 0.3012, 0.6635], ["O", 0.7231, 0.8061, 0.2915], ["O", 0.382, 0.3802, 0.7222], ["O", 0.5951, 0.1263, 0.6611], ["Al", 0.2341, 0.0823, 0.7412], ["O", 0.8441, 0.1107, 0.8649], ["O", 0.2252, 0.2863, 0.6002], ["O", 0.2901, 0.0425, 0.272], ["O", 0.2027, 0.4303, 0.443], ["O", 0.0342, 0.68, 0.8112], ["B", 0.5948, 0.3853, 0.8134], ["O", 0.2522, 0.2119, 0.7831], ["O", 0.8037, 0.2205, 0.3239], ["B", 0.3103, 0.338, 0.7644], ["O", 0.9195, 0.5884, 0.5758], ["O", 0.3442, 0.8875, 0.3849], ["O", 0.6082, 0.0795, 0.8547], ["B", 0.3533, 0.7997, 0.4167], ["Al", 0.0332, 0.1585, 0.8424], ["O", 0.9803, 0.2403, 0.4229], ["B", 0.8663, 0.9036, 0.4262], ["Al", 0.7085, 0.5158, 0.3031], ["O", 0.5416, 0.2523, 0.8041], ["B", 0.6153, 0.3905, 0.5415], ["O", 0.6722, 0.3974, 0.699], ["O", 0.1781, 0.478, 0.5979], ["O", 0.3502, 0.9981, 0.7874], ["O", 0.7281, 0.3298, 0.1959], ["B", 0.8015, 0.5297, 0.4749], ["Al", 0.3943, 0.5598, 0.721], ["O", 0.8142, 0.2965, 0.8348], ["O", 0.0823, 0.8151, 0.4359], ["Al", 0.083, 0.8957, 0.3819], ["Al", 0.4412, 0.0171, 0.2803], ["B", 0.7612, 0.3138, 0.3199], ["Al", 0.3466, 0.2258, 0.5795], ["B", 0.7124, 0.9531, 0.4744], ["B", 0.6686, 0.2636, 0.237], ["O", 0.4594, 0.8572, 0.449], ["O", 0.8219, 0.6316, 0.7353], ["O", 0.4017, 0.1232, 0.7173], ["O", 0.4199, 0.8506, 0.2855], ["Al", 0.7123, 0.8499, 0.7012], ["Al", 0.0409, 0.9594, 0.6715], ["B", 0.2085, 0.649, 0.7094], ["O", 0.1516, 0.3605, 0.1975], ["O", 0.884, 0.8322, 0.4651], ["O", 0.7489, 0.2791, 0.4217], ["B", 0.9621, 0.7758, 0.2998], ["O", 0.3026, 0.4584, 0.7813], ["O", 0.4766, 0.3357, 0.542], ["O", 0.6901, 0.3866, 0.5803], ["B", 0.7685, 0.0807, 0.3158], ["O", 0.3948, 0.6273, 0.477], ["Al", 0.5348, 0.2399, 0.6744], ["B", 0.71, 0.4916, 0.7322], ["O", 0.1582, 0.3739, 0.2809], ["B", 0.7487, 0.1602, 0.851], ["O", 0.2578, 0.0468, 0.3757], ["B", 0.1475, 0.3451, 0.5823], ["O", 0.3503, 0.3862, 0.235], ["O", 0.6882, 0.4491, 0.5002], ["O", 0.9206, 0.6543, 0.4951], ["O", 0.6539, 0.6695, 0.8336], ["O", 0.1004, 0.9068, 0.7257], ["Al", 0.6797, 0.6707, 0.7726], ["O", 0.9713, 0.0671, 0.7895], ["O", 0.7232, 0.3518, 0.2776], ["O", 0.5789, 0.6664, 0.7217], ["O", 0.1192, 0.0999, 0.8777], ["O", 0.108, 0.6552, 0.7406], ["O", 0.5114, 0.7276, 0.3307], ["O", 0.717, 0.8692, 0.8949], ["B", 0.9739, 0.7826, 0.4629], ["B", 0.7711, 0.3974, 0.4029], ["O", 0.6323, 0.5951, 0.3374], ["O", 0.2514, 0.0539, 0.5633], ["O", 0.9171, 0.3637, 0.5037], ["B", 0.1632, 0.3158, 0.3241], ["O", 0.7649, 0.9382, 0.431], ["O", 0.2851, 0.4714, 0.669], ["O", 0.8673, 0.6491, 0.2825], ["O", 0.6268, 0.4489, 0.8563], ["O", 0.164, 0.1388, 0.6901], ["B", 0.2862, 0.5704, 0.4444], ["B", 0.8968, 0.9297, 0.7853], ["O", 0.6276, 0.4793, 0.7734], ["B", 0.6237, 0.7066, 0.3222], ["B", 0.5205, 0.8489, 0.3125], ["O", 0.9686, 0.9044, 0.2845], ["B", 0.5901, 0.0265, 0.6902], ["B", 0.2113, 0.521, 0.6426], ["O", 0.9418, 0.8366, 0.802], ["H", 0.6843, 0.2669, 0.1696], ["H", 0.616, 0.5638, 0.2234], ["H", 0.0614, 0.3531, 0.2026], ["H", 0.1946, 0.9814, 0.2618], ["H", 0.685, 0.7956, 0.8699], ["H", 0.7736, 0.8499, 0.9171], ["H", 0.787, 0.0072, 0.8785], ["H", 0.9145, 0.3415, 0.8397]]}, "definitions": "The barrier for holes is the channel's valence edge less the insulator's, and that for electrons is the insulator's conduction edge less the channel's. By our own rule, the glass's valence edge passes over one filled level for every 20 anions, which in oxides usually puts it 0.2 to 0.7 eV under the highest, and with nitrogen can put it further. Its conduction edge passes over up to as many empty levels that are spread over fewer than ten atoms.", "run_times": ["r²SCAN and HSE06 on the channel in our DFT code, 2 runs (3 to 12 atoms): 22 to 28 s each on 16 vCPUs (AMD EPYC, Intel Xeon).", "melt, quench and vibrations of the glass with PET-MAD, 6 runs (125 atoms): 2,327 to 3,425 s each on 4 vCPUs (AMD EPYC).", "r²SCAN relaxation of the glass in our DFT code, 6 runs (125 atoms): 206 to 721 s each on 16 vCPUs (AMD EPYC, Intel Xeon).", "levels of the glass in our DFT code, once with HSE06 and twice with dielectric-dependent PBE0, 6 runs (125 atoms): 221 to 334 s each on 16 vCPUs (AMD EPYC).", "melt and quench of the film with PET-MAD, 16 runs (152 atoms): 1,236 to 3,386 s each on 4 vCPUs (AMD EPYC, Intel Xeon).", "relaxation of the sheet on the film with PET-MAD and D3, 16 runs (188 atoms): 321 to 999 s each on 4 vCPUs (AMD EPYC, Intel Xeon).", "r²SCAN+rVV10 relaxation of the stack in our DFT code, 16 runs (188 atoms): 51 to 105 s each on 16 vCPUs (AMD EPYC)."]}